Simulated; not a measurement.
{"reaction": "Sn(nBu)Cl3 → SnCl3 + nBu", "what": "Loss of nBu from butyltrichlorotin as a radical, in the gas", "ligands": {"nBu": "butyl"}, "about": "Each species is calculated as one uncharged molecule in vacuum, in its lowest form found, whatever its form in a real solid, liquid or vapour. Molecules are chosen to fill series, and some have never been made.", "series": ["Loss of nBu from M(nBu)Cl3 as a radical, in the gas", "Loss of X from SnCl3X as a radical, in the gas"], "method": {"program": "The DFT code, in Gaussian basis sets, with all electrons and scalar relativity (X2C).", "structures": "Shapes, conformers and spins were searched with the learned potential OrbMol-v2. The lowest few of each spin were then relaxed in PBE0-D3(BJ), which also gave the harmonic vibrations. That used x2c-TZVPPall on C and H, and the energies' basis on other atoms.", "energies": "Single points on those structures, each with a search for lower electronic states, in x2c-TZVPPall (quadruple zeta from K on) with added diffuse functions, and with no counterpoise correction. Open shells are unrestricted, and so is a singlet where that lowers it. Each species has the spin that is lowest in ωB97M-V, which is the main method. ωB97M(2) is a double hybrid.", "CCSD(T)": "On restricted Hartree–Fock orbitals, in x2c-TZVPPall, plus MP2's change on going to x2c-QZVPPall with added diffuse functions. Hf to Hg instead have cc-pwCVTZ-PP and cc-pwCVQZ-PP, with core potentials. The valence is correlated, with any shells just under it, and the rest is frozen. It isn't extrapolated to a complete basis.", "thermal_terms": "An ideal gas at 1 bar, of rigid rotors with PBE0-D3(BJ)'s unscaled harmonic vibrations. The entropy of modes under about 100 cm⁻¹ is damped by Grimme's formula. Only one conformer counts, so entropies and free energies of floppy molecules are rough. All the methods share these terms, and the spin–orbit shift.", "charges_and_bond_orders": "Intrinsic charges and spin populations come from the DFT code's own form of intrinsic atomic orbitals, and bond orders are Wiberg–Mayer indices in similar orbitals.", "spin_orbit_coupling": "Its shift is that of self-consistent two-component PBE0, in a triple-zeta basis with spin–orbit core potentials on heavy atoms. A light degenerate radical has its first-order lowering instead, and a free F, Cl or Br atom has its hydride's shift plus that lowering (an atom's from the DFT code's built-in PBE atom)."}, "check_against_measurements": "On 36 measured main-group bond enthalpies (nearly all to H, halogens or alkyls, and none of them to Ga or In), ωB97M-V is off by a mean of 10 kJ/mol (3.1%), and passes the marks that were set beforehand. Its changes between like molecules are 18% off, and 40 of the 40 clear ones have the right sign. The other methods' mean errors are PBE0-D3(BJ) 4.7% on 39, r²SCAN-D4 5.4% on 39, ωB97M(2) 3.3%, CCSD(T) 3.3% on 38. Cases that the two ωB97M functionals were probably fitted to don't count for those.", "check_of_the_search": "Of 139 random reactions that were searched again, with 2.5 times the effort and other random starts, 0 of 263 species and 2 of 32 saddles came out over 4 kJ/mol lower. The largest fall in a barrier was 41 kJ/mol (13%). The reaction enthalpies moved by a mean of 0.1 kJ/mol (0.04%). That leaves out 1 whose repeat hadn't ended.", "products_less_reactants": {"enthalpy_at_298_K_kJ_per_mol": {"ωB97M-V": 279.0, "PBE0-D3(BJ)": 266.6, "r²SCAN-D4": 247.3, "ωB97M(2)": 287.9, "CCSD(T)": 286.1}, "agreement": "The 5 values agree on its sign. They span 41 kJ/mol, or 15% of ωB97M-V's.", "its_parts_kJ_per_mol": {"ωB97M-V electronic energy": 292.6, "spin–orbit shift": 0.0, "PBE0-D3(BJ) zero-point energy": -15.9, "heating to 298 K": 2.3}, "PBE0-D3(BJ)_entropy_at_298_K_J_per_mol_K": 193, "ωB97M-V_Gibbs_energy_at_1_bar_kJ_per_mol": {"298 K": 222, "500 K": 180, "700 K": 139}, "D3(BJ)_dispersion's_part_of_PBE0's_value_kJ_per_mol": 16.8}, "the_broken_bond_in_PBE0-D3(BJ)": {"ligand": "nBu", "distances_Å": {"Sn–C": 2.136}, "bond_order": 0.84, "relaxed_force_constant_N_per_m": 204, "ligand's_intrinsic_charge_e": -0.14, "ligand's_Bader_charge_e": -0.18, "electronic_energy_to_part_the_unrelaxed_fragments_kJ_per_mol": 304, "their_relaxation_afterwards_kJ_per_mol": {"the rest": -1, "the ligand": -24}}, "ceilings_on_the_rate": {"method": "A rough ceiling, as no path was searched: the equilibrium constant, times the rate at which the two products would rejoin if every collision of hard spheres 5 Å across did so, and at most kT/h. A barrier to rejoining, a change of spin or the need to line up makes the real rate lower, perhaps by powers of ten. It's the forward rate alone, in the high-pressure limit, so a small molecule at a reactor's pressure can be far slower, and a surface far faster. The rates aren't checked against measurements, and an error of 10 kJ/mol changes one 8-fold at 300 °C. The methods share their entropies, whose error can be tenfold too, and isn't in the spread.", "200 °C": {"log10_of_the_rate_per_s": {"ωB97M-V": -10.8, "PBE0-D3(BJ)": -9.4, "r²SCAN-D4": -7.3, "ωB97M(2)": -11.7, "CCSD(T)": -11.5}, "spread_across_methods_in_powers_of_ten": 4.5, "in_ωB97M-V": {"set_by": "the products' parting", "ΔH_kJ_per_mol": 278, "log10_of_the_prefactor_of_exp(−ΔH/RT)_per_s": 20.0}}, "300 °C": {"log10_of_the_rate_per_s": {"ωB97M-V": -5.4, "PBE0-D3(BJ)": -4.2, "r²SCAN-D4": -2.5, "ωB97M(2)": -6.2, "CCSD(T)": -6.0}, "spread_across_methods_in_powers_of_ten": 3.7, "in_ωB97M-V": {"set_by": "the products' parting", "ΔH_kJ_per_mol": 278, "log10_of_the_prefactor_of_exp(−ΔH/RT)_per_s": 19.9}}, "400 °C": {"log10_of_the_rate_per_s": {"ωB97M-V": -1.6, "PBE0-D3(BJ)": -0.6, "r²SCAN-D4": 0.9, "ωB97M(2)": -2.2, "CCSD(T)": -2.1}, "spread_across_methods_in_powers_of_ten": 3.2, "in_ωB97M-V": {"set_by": "the products' parting", "ΔH_kJ_per_mol": 277, "log10_of_the_prefactor_of_exp(−ΔH/RT)_per_s": 19.9}}}, "species": [{"species": "Sn(nBu)Cl3", "name": "butyltrichlorotin", "formula": "C4H9Cl3Sn", "spin": "singlet", "starts_relaxed": {"by the learned potential": 32, "by DFT, until clearly higher": 3}, "in_PBE0-D3(BJ)": {"bonds_to_the_centre": [{"ligand": "nBu", "count": 1, "distances_Å": {"Sn–C": 2.136}, "bond_order": 0.84, "relaxed_force_constant_N_per_m": 204, "ligand's_intrinsic_charge_e": -0.14}, {"ligand": "Cl", "count": 3, "distances_Å": {"Sn–Cl": 2.316}, "bond_order": 0.83, "relaxed_force_constant_N_per_m": 226, "ligand's_intrinsic_charge_e": -0.36}], "angles_degrees": {"C–Sn–Cl": [111, 113, 114], "Cl–Sn–Cl": [106]}, "centre's_charge_e": {"intrinsic": 1.25, "Bader": 1.89}, "dipole_moment_D": 4.07, "highest_filled_level_eV": -8.62, "orbital_gap_eV": 6.69, "zero_point_energy_kJ_per_mol": 330.7, "entropy_at_298_K_J_per_mol_K": 474, "strongest_harmonic_infrared_bands_[cm⁻¹,km/mol]": [[363, 26], [379, 141], [3034, 33], [3048, 34], [3119, 33]], "atoms_Å": "Sn 0.000 0.000 0.000; C 0.566 -3.625 3.097; C 0.778 -2.752 1.874; C -0.326 -2.912 0.842; C -0.109 -2.092 -0.418; H -0.379 -3.384 3.589; H 0.540 -4.682 2.825; H 1.365 -3.487 3.826; H 1.744 -2.978 1.412; H 0.834 -1.703 2.192; H -1.287 -2.654 1.295; H -0.399 -3.967 0.553; H -0.919 -2.200 -1.141; H 0.831 -2.338 -0.916; Cl -0.717 1.300 -1.777; Cl 2.129 0.755 0.515; Cl -1.346 0.559 1.805"}}, {"species": "SnCl3", "name": "tin trichloride", "formula": "Cl3Sn", "spin": "doublet", "⟨S²⟩_in_ωB97M-V": 0.755, "starts_relaxed": {"by the learned potential": 16, "by DFT, until clearly higher": 3}, "in_PBE0-D3(BJ)": {"bonds_to_the_centre": [{"ligand": "Cl", "count": 3, "distances_Å": {"Sn–Cl": 2.331}, "bond_order": 0.89, "relaxed_force_constant_N_per_m": 207, "ligand's_intrinsic_charge_e": -0.33}], "angles_degrees": {"Cl–Sn–Cl": [108]}, "centre's_charge_e": {"intrinsic": 1.0, "Bader": 1.58}, "centre's_intrinsic_spin_population": 0.59, "dipole_moment_D": 1.97, "highest_filled_level_eV": -7.72, "orbital_gap_eV": 2.65, "zero_point_energy_kJ_per_mol": 8.3, "entropy_at_298_K_J_per_mol_K": 348, "strongest_harmonic_infrared_bands_[cm⁻¹,km/mol]": [[118, 6], [345, 10], [366, 146]], "atoms_Å": "Sn 0.000 0.000 0.000; Cl -1.473 1.237 1.317; Cl 0.089 1.012 -2.099; Cl 2.119 0.175 0.958"}}, {"species": "nBu", "name": "butyl radical", "formula": "C4H9", "smiles": "[CH2]CCC", "spin": "doublet", "⟨S²⟩_in_ωB97M-V": 0.753}], "run_times": ["search over shapes, conformers and spins, with the learned potential OrbMol-v2, 3 runs (4 to 17 atoms): 23 to 111 s each on 4 vCPUs (AMD EPYC).", "PBE0-D3(BJ) relaxations and vibrations, in the DFT code (17 atoms): 387 s on 8 vCPUs (AMD EPYC).", "single points in four functionals, with PBE0's charges and bond orders, in the DFT code (17 atoms): 165 s on 8 vCPUs (AMD EPYC).", "PBE0-D3(BJ) relaxations and vibrations, in the DFT code, 2 runs (4 to 13 atoms): 25 to 277 s each on 4 vCPUs (AMD EPYC).", "single points in four functionals, with PBE0's charges and bond orders, in the DFT code, 2 runs (4 to 13 atoms): 35 to 46 s each on 4 vCPUs (AMD EPYC).", "PBE0 single points without and with spin–orbit coupling, in the DFT code (17 atoms): 26 s on 8 vCPUs (AMD EPYC).", "CCSD(T) in a triple-zeta basis, and MP2 in a quadruple-zeta one, in the DFT code (17 atoms): 200 s on 32 vCPUs (AMD EPYC).", "PBE0 single points without and with spin–orbit coupling, in the DFT code, 2 runs (4 to 13 atoms): 21 to 43 s each on 4 vCPUs (AMD EPYC).", "CCSD(T) in a triple-zeta basis, and MP2 in a quadruple-zeta one, in the DFT code, 2 runs (4 to 13 atoms): 57 to 103 s each on 8 vCPUs (AMD EPYC).", "PBE0-D3(BJ) single points of the two unrelaxed fragments, in the DFT code (4 atoms): 8 s on 4 vCPUs (AMD EPYC)."]}